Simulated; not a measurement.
{"formula": "Y3TaO7", "space_group": "C222_1", "property": "shifts of the vibrations at Γ with pressure", "method": {"name": "harmonic modes at Γ, from force constants by perturbation theory in r²SCAN, in cells with 2% less and more volume, with the shape and atoms relaxed", "program": "The DFT code, with our own scripts for the modes and their slopes", "known_error": "In our tests on 14 insulators without moments, half of 62 measured slopes, all under 10 cm⁻¹ per GPa, were met within 0.4, and nine in ten within 1.1."}, "notes": ["A Grüneisen parameter is −d ln ν/d ln V, and a slope is that times the frequency over the bulk modulus, both at zero pressure and 0 K.", "In our tests, two codes' Grüneisen parameters differed by up to 0.15 for lines above 170 cm⁻¹, and mostly by up to 0.4 for those from 90 to 150, and none under 90 was compared. For a line near 90 cm⁻¹ that pressure softens fast, they were −5.9 and −4.4.", "Polar modes are taken at their transverse frequencies.", "The values leave out spin–orbit coupling.", "The remaining notes are on the crystal's structure and ground state.", "In a wide-gap oxide of Ti, V, Nb, Ta, Mo or W, the gap in r²SCAN is typically 0 to 15% below the measured edge of absorption, by our tests."], "values": {"highest_mode_slope_cm-1_per_GPa": 3.6, "highest_mode_gruneisen_parameter": 0.56, "least_gruneisen_parameter_of_modes_from_50_cm-1": null, "modes": [{"frequency_cm-1": 86, "symmetry": "B1", "allowed_in": "Raman and infrared", "gruneisen_parameter": null, "slope_cm-1_per_GPa": null, "kinetic_energy_and_motion": "Y 57%, O 31%"}, {"frequency_cm-1": 98, "symmetry": "B1", "allowed_in": "Raman and infrared", "gruneisen_parameter": -0.6, "slope_cm-1_per_GPa": -0.4, "kinetic_energy_and_motion": "Ta 51%, Y 26%, O 23%"}, {"frequency_cm-1": 100, "symmetry": "B2", "allowed_in": "Raman and infrared", "gruneisen_parameter": -0.7, "slope_cm-1_per_GPa": -0.5, "kinetic_energy_and_motion": "Y 60%, Ta 24%, O 16%"}, {"frequency_cm-1": 102, "symmetry": "A", "allowed_in": "Raman", "gruneisen_parameter": -4.8, "slope_cm-1_per_GPa": -3.4, "kinetic_energy_and_motion": "Y 83%, O 17%"}, {"frequency_cm-1": 107, "symmetry": "B3", "allowed_in": "Raman and infrared", "gruneisen_parameter": -1.4, "slope_cm-1_per_GPa": -1.0, "kinetic_energy_and_motion": "Y 82%"}, {"frequency_cm-1": 111, "symmetry": "A", "allowed_in": "Raman", "gruneisen_parameter": -1.9, "slope_cm-1_per_GPa": -1.5, "kinetic_energy_and_motion": "Y 51%, Ta 42%"}, {"frequency_cm-1": 131, "symmetry": "B1", "allowed_in": "Raman and infrared", "gruneisen_parameter": 1.9, "slope_cm-1_per_GPa": 1.8, "kinetic_energy_and_motion": "Y 88%"}, {"frequency_cm-1": 135, "symmetry": "B2", "allowed_in": "Raman and infrared", "gruneisen_parameter": null, "slope_cm-1_per_GPa": null, "kinetic_energy_and_motion": "O 71%, Y 20%"}, {"frequency_cm-1": 141, "symmetry": "B1", "allowed_in": "Raman and infrared", "gruneisen_parameter": 1.9, "slope_cm-1_per_GPa": 1.9, "kinetic_energy_and_motion": "Ta 40%, Y 31%, O 29%"}, {"frequency_cm-1": 146, "symmetry": "B3", "allowed_in": "Raman and infrared", "gruneisen_parameter": -3.1, "slope_cm-1_per_GPa": -3.2, "kinetic_energy_and_motion": "Y 73%, O 18%"}, {"frequency_cm-1": 152, "symmetry": "B1", "allowed_in": "Raman and infrared", "gruneisen_parameter": 1.4, "slope_cm-1_per_GPa": 1.5, "kinetic_energy_and_motion": "Ta 38%, Y 33%, O 29%"}, {"frequency_cm-1": 161, "symmetry": "A", "allowed_in": "Raman", "gruneisen_parameter": -0.8, "slope_cm-1_per_GPa": -0.8, "kinetic_energy_and_motion": "Y 50%, Ta 33%, O 18%"}, {"frequency_cm-1": 167, "symmetry": "B1", "allowed_in": "Raman and infrared", "gruneisen_parameter": 1.3, "slope_cm-1_per_GPa": 1.6, "kinetic_energy_and_motion": "Y 91%"}, {"frequency_cm-1": 175, "symmetry": "A", "allowed_in": "Raman", "gruneisen_parameter": 1.69, "slope_cm-1_per_GPa": 2.1, "kinetic_energy_and_motion": "Y 94%"}, {"frequency_cm-1": 182, "symmetry": "B1", "allowed_in": "Raman and infrared", "gruneisen_parameter": 1.08, "slope_cm-1_per_GPa": 1.4, "kinetic_energy_and_motion": "Y 84%"}, {"frequency_cm-1": 188, "symmetry": "B3", "allowed_in": "Raman and infrared", "gruneisen_parameter": 0.61, "slope_cm-1_per_GPa": 0.8, "kinetic_energy_and_motion": "Y 55%, O 26%, Ta 19%"}, {"frequency_cm-1": 196, "symmetry": "B2", "allowed_in": "Raman and infrared", "gruneisen_parameter": 1.63, "slope_cm-1_per_GPa": 2.3, "kinetic_energy_and_motion": "Ta 53%, O 27%, Y 21%"}, {"frequency_cm-1": 213, "symmetry": "B2", "allowed_in": "Raman and infrared", "gruneisen_parameter": 0.79, "slope_cm-1_per_GPa": 1.2, "kinetic_energy_and_motion": "Y 71%, Ta 21%"}, {"frequency_cm-1": 223, "symmetry": "B2", "allowed_in": "Raman and infrared", "gruneisen_parameter": 1.35, "slope_cm-1_per_GPa": 2.1, "kinetic_energy_and_motion": "Y 78%, O 17%"}, {"frequency_cm-1": 224, "symmetry": "B3", "allowed_in": "Raman and infrared", "gruneisen_parameter": 1.73, "slope_cm-1_per_GPa": 2.7, "kinetic_energy_and_motion": "Y 84%, O 16%"}, {"frequency_cm-1": 233, "symmetry": "B2", "allowed_in": "Raman and infrared", "gruneisen_parameter": 2.24, "slope_cm-1_per_GPa": 3.7, "kinetic_energy_and_motion": "Y 72%, O 18%"}, {"frequency_cm-1": 233, "symmetry": "A", "allowed_in": "Raman", "gruneisen_parameter": 1.44, "slope_cm-1_per_GPa": 2.4, "kinetic_energy_and_motion": "Y 82%, O 18%"}, {"frequency_cm-1": 235, "symmetry": "B1", "allowed_in": "Raman and infrared", "gruneisen_parameter": 2.67, "slope_cm-1_per_GPa": 4.4, "kinetic_energy_and_motion": "O 95%"}, {"frequency_cm-1": 254, "symmetry": "B1", "allowed_in": "Raman and infrared", "gruneisen_parameter": 0.46, "slope_cm-1_per_GPa": 0.8, "kinetic_energy_and_motion": "O 80%, Y 18%"}, {"frequency_cm-1": 260, "symmetry": "B3", "allowed_in": "Raman and infrared", "gruneisen_parameter": 2.33, "slope_cm-1_per_GPa": 4.3, "kinetic_energy_and_motion": "O 88%"}, {"frequency_cm-1": 274, "symmetry": "B2", "allowed_in": "Raman and infrared", "gruneisen_parameter": null, "slope_cm-1_per_GPa": null, "kinetic_energy_and_motion": "O 58%, Y 33%"}, {"frequency_cm-1": 278, "symmetry": "A", "allowed_in": "Raman", "gruneisen_parameter": 2.12, "slope_cm-1_per_GPa": 4.2, "kinetic_energy_and_motion": "O 85%"}, {"frequency_cm-1": 283, "symmetry": "B1", "allowed_in": "Raman and infrared", "gruneisen_parameter": 0.38, "slope_cm-1_per_GPa": 0.8, "kinetic_energy_and_motion": "O 90%"}, {"frequency_cm-1": 289, "symmetry": "B2", "allowed_in": "Raman and infrared", "gruneisen_parameter": 1.12, "slope_cm-1_per_GPa": 2.3, "kinetic_energy_and_motion": "O 61%, Y 38%"}, {"frequency_cm-1": 303, "symmetry": "B1", "allowed_in": "Raman and infrared", "gruneisen_parameter": 1.35, "slope_cm-1_per_GPa": 2.9, "kinetic_energy_and_motion": "O 94%"}, {"frequency_cm-1": 304, "symmetry": "B2", "allowed_in": "Raman and infrared", "gruneisen_parameter": 2.25, "slope_cm-1_per_GPa": 4.8, "kinetic_energy_and_motion": "O 64%, Y 33%"}, {"frequency_cm-1": 306, "symmetry": "A", "allowed_in": "Raman", "gruneisen_parameter": 1.2, "slope_cm-1_per_GPa": 2.6, "kinetic_energy_and_motion": "O 93%"}, {"frequency_cm-1": 307, "symmetry": "B3", "allowed_in": "Raman and infrared", "gruneisen_parameter": 1.47, "slope_cm-1_per_GPa": 3.2, "kinetic_energy_and_motion": "O 91%"}, {"frequency_cm-1": 318, "symmetry": "A", "allowed_in": "Raman", "gruneisen_parameter": 0.93, "slope_cm-1_per_GPa": 2.1, "kinetic_energy_and_motion": "O 80%"}, {"frequency_cm-1": 320, "symmetry": "B3", "allowed_in": "Raman and infrared", "gruneisen_parameter": 1.6, "slope_cm-1_per_GPa": 3.6, "kinetic_energy_and_motion": "O 79%"}, {"frequency_cm-1": 333, "symmetry": "A", "allowed_in": "Raman", "gruneisen_parameter": 1.99, "slope_cm-1_per_GPa": 4.7, "kinetic_energy_and_motion": "O 81%, Y 18%"}, {"frequency_cm-1": 340, "symmetry": "B3", "allowed_in": "Raman and infrared", "gruneisen_parameter": 1.99, "slope_cm-1_per_GPa": 4.8, "kinetic_energy_and_motion": "O 79%"}, {"frequency_cm-1": 357, "symmetry": "B1", "allowed_in": "Raman and infrared", "gruneisen_parameter": 0.86, "slope_cm-1_per_GPa": 2.2, "kinetic_energy_and_motion": "O 96%"}, {"frequency_cm-1": 359, "symmetry": "B3", "allowed_in": "Raman and infrared", "gruneisen_parameter": 1.29, "slope_cm-1_per_GPa": 3.3, "kinetic_energy_and_motion": "O 99%"}, {"frequency_cm-1": 380, "symmetry": "B2", "allowed_in": "Raman and infrared", "gruneisen_parameter": 1.23, "slope_cm-1_per_GPa": 3.3, "kinetic_energy_and_motion": "O 98%"}, {"frequency_cm-1": 385, "symmetry": "B2", "allowed_in": "Raman and infrared", "gruneisen_parameter": 0.85, "slope_cm-1_per_GPa": 2.3, "kinetic_energy_and_motion": "O 65%, Ta 28%"}, {"frequency_cm-1": 394, "symmetry": "B3", "allowed_in": "Raman and infrared", "gruneisen_parameter": 0.79, "slope_cm-1_per_GPa": 2.2, "kinetic_energy_and_motion": "O 97%"}, {"frequency_cm-1": 400, "symmetry": "B1", "allowed_in": "Raman and infrared", "gruneisen_parameter": 2.52, "slope_cm-1_per_GPa": 7.1, "kinetic_energy_and_motion": "O 96%"}, {"frequency_cm-1": 412, "symmetry": "B2", "allowed_in": "Raman and infrared", "gruneisen_parameter": 0.58, "slope_cm-1_per_GPa": 1.7, "kinetic_energy_and_motion": "O 90%"}, {"frequency_cm-1": 416, "symmetry": "A", "allowed_in": "Raman", "gruneisen_parameter": 0.15, "slope_cm-1_per_GPa": 0.4, "kinetic_energy_and_motion": "O 99%"}, {"frequency_cm-1": 440, "symmetry": "B3", "allowed_in": "Raman and infrared", "gruneisen_parameter": 1.84, "slope_cm-1_per_GPa": 5.7, "kinetic_energy_and_motion": "O 90%"}, {"frequency_cm-1": 450, "symmetry": "A", "allowed_in": "Raman", "gruneisen_parameter": 0.77, "slope_cm-1_per_GPa": 2.4, "kinetic_energy_and_motion": "O 100%"}, {"frequency_cm-1": 468, "symmetry": "B1", "allowed_in": "Raman and infrared", "gruneisen_parameter": 1.86, "slope_cm-1_per_GPa": 6.1, "kinetic_energy_and_motion": "O 98%"}, {"frequency_cm-1": 471, "symmetry": "B2", "allowed_in": "Raman and infrared", "gruneisen_parameter": 1.26, "slope_cm-1_per_GPa": 4.2, "kinetic_energy_and_motion": "O 94%"}, {"frequency_cm-1": 482, "symmetry": "B1", "allowed_in": "Raman and infrared", "gruneisen_parameter": 1.39, "slope_cm-1_per_GPa": 4.7, "kinetic_energy_and_motion": "O 100%"}, {"frequency_cm-1": 483, "symmetry": "B3", "allowed_in": "Raman and infrared", "gruneisen_parameter": 1.47, "slope_cm-1_per_GPa": 5.0, "kinetic_energy_and_motion": "O 99%"}, {"frequency_cm-1": 508, "symmetry": "B3", "allowed_in": "Raman and infrared", "gruneisen_parameter": 0.41, "slope_cm-1_per_GPa": 1.5, "kinetic_energy_and_motion": "O 97%"}, {"frequency_cm-1": 513, "symmetry": "B1", "allowed_in": "Raman and infrared", "gruneisen_parameter": 1.23, "slope_cm-1_per_GPa": 4.5, "kinetic_energy_and_motion": "O 96%; stretches Ta–O"}, {"frequency_cm-1": 533, "symmetry": "A", "allowed_in": "Raman", "gruneisen_parameter": 1.0, "slope_cm-1_per_GPa": 3.8, "kinetic_energy_and_motion": "O 99%"}, {"frequency_cm-1": 557, "symmetry": "A", "allowed_in": "Raman", "gruneisen_parameter": 1.3, "slope_cm-1_per_GPa": 5.1, "kinetic_energy_and_motion": "O 98%; stretches Ta–O"}, {"frequency_cm-1": 577, "symmetry": "B2", "allowed_in": "Raman and infrared", "gruneisen_parameter": 1.38, "slope_cm-1_per_GPa": 5.7, "kinetic_energy_and_motion": "O 96%"}, {"frequency_cm-1": 612, "symmetry": "B3", "allowed_in": "Raman and infrared", "gruneisen_parameter": 1.34, "slope_cm-1_per_GPa": 5.8, "kinetic_energy_and_motion": "O 99%"}, {"frequency_cm-1": 658, "symmetry": "B2", "allowed_in": "Raman and infrared", "gruneisen_parameter": 0.56, "slope_cm-1_per_GPa": 2.6, "kinetic_energy_and_motion": "O 98%; stretches Ta–O"}, {"frequency_cm-1": 671, "symmetry": "B1", "allowed_in": "Raman and infrared", "gruneisen_parameter": 1.03, "slope_cm-1_per_GPa": 4.9, "kinetic_energy_and_motion": "O 99%; stretches Ta–O"}, {"frequency_cm-1": 682, "symmetry": "B3", "allowed_in": "Raman and infrared", "gruneisen_parameter": 0.86, "slope_cm-1_per_GPa": 4.2, "kinetic_energy_and_motion": "O 99%; stretches Ta–O"}, {"frequency_cm-1": 710, "symmetry": "B1", "allowed_in": "Raman and infrared", "gruneisen_parameter": 0.7, "slope_cm-1_per_GPa": 3.5, "kinetic_energy_and_motion": "O 99%; stretches Ta–O"}, {"frequency_cm-1": 791, "symmetry": "A", "allowed_in": "Raman", "gruneisen_parameter": 0.64, "slope_cm-1_per_GPa": 3.6, "kinetic_energy_and_motion": "O 100%; stretches Ta–O"}, {"frequency_cm-1": 893, "symmetry": "B3", "allowed_in": "Raman and infrared", "gruneisen_parameter": 0.56, "slope_cm-1_per_GPa": 3.6, "kinetic_energy_and_motion": "O 99%; stretches Ta–O"}], "bulk_modulus_GPa": 141, "percent_change_of_axes_for_1_percent_of_volume": {"a": 0.58, "b": 0.27, "c": 0.15}}, "structure": {"cell": {"a": 7.505, "b": 10.491, "c": 7.432}, "sites": [["Y", "4a", -0.0324, 0, 0], ["Y", "8c", 0.2328, 0.2675, 0.2579], ["Ta", "4a", 0.4982, 0, 0], ["O", "4b", 0, 0.1396, 0.25], ["O", "4b", 0, 0.433, 0.25], ["O", "4b", 0, 0.8712, 0.25], ["O", "8c", 0.1804, 0.3717, 0.5425], ["O", "8c", 0.2046, 0.3772, 0.9755]], "relaxed_in": "r²SCAN", "starting_structure": "a measured one from the Crystallography Open Database"}, "ground_state": {"method": "r²SCAN", "program": "dft", "energy_above_hull_meV_per_atom": 0, "magnetic_order": "none"}, "notes_on_the_results": {"notes": ["The lines at 86, 135 and 274 cm⁻¹ move too unevenly on the two sides to have a single slope. Squeezing and stretching give Grüneisen parameters of 0.35 and −1.81 at 86 cm⁻¹; 0.94 and −0.59 at 135 cm⁻¹; −1.36 and −0.66 at 274 cm⁻¹. Any other figure for such a line is the mean of the two sides', and counts as no value.", "A separate calculation of its harmonic spectrum, by frozen waves, found no imaginary mode at its own wavevectors."]}, "run_times": {"this_property": ["r²SCAN relaxation in a fixed cell, 8 runs (22 atoms, 128 k-points): from 15 s (1 step) to 32 s (5 steps) on 16 vCPUs (AMD EPYC), summing to 3.4 min.", "r²SCAN DFPT Γ-point phonons with their ground state, 3 runs (22 atoms, 36 k-points): 47 to 57 s each on 16 vCPUs (AMD EPYC), summing to 2.5 min.", "Together these used 95 vCPU-minutes."]}}